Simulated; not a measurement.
{"material": "amorphous SiO₂/largely crystalline HfO₂ with an oxide layer of 50% Ca and 50% Po", "family": "dipole layers between amorphous silica and largely crystalline hafnia", "design": {"dopant": "Ca", "codopant": "Po", "share": 50}, "added_cations_1e14_per_cm2": {"Ca": 3.63, "Po": 3.63}, "method": "Learned potentials made this structure. NEP89 quenched the two films, and PET-MAD relaxed them, and then, with every mass set to 25 u, melted the middle of the stack at 5000 K, held it at 3200 K for 4.5 ps, cooled it to 1400 K in 9 ps and then to 100 K, and relaxed it. r²SCAN at 500 eV (PAW, Γ point, dipole correction) then relaxed it for up to 12 steps, towards 0.12 eV/Å. Atoms tagged 0 stayed where the potentials put them, and those tagged 2 moved as one body. The undoped stacks' and crystalline oxides' values were calculated beforehand in the DFT code, with the same PAW files. A threshold shift is the vacuum step of a blank, which is the same stack with a layer of HfO₂, less this stack's.", "check_against_measurements": "This method missed its check: for six elements, differences between mean shifts were 0.32 V off, where 0.25 was allowed and predicting no change gives 0.44. That supports a large change's direction, and not its size. The other quantities are unchecked. No measured shift was compared for Ca. No measured shift was compared for Po.", "limits": "There is no silicon channel, gate metal or fixed charge, and the layer was put at the interface by hand. The potentials have no explicit long-range electrostatics. PET-MAD's energies favour large dipoles more than r²SCAN's do, so it probably exaggerates differences between layers. The slab's free faces can set its gap. The melt's height is fixed by an assumed volume for each oxide, which the added thickness mostly repeats.", "note": "This is one small glass. Its step scatters from glass to glass by 0.6 to 1.2 V, depending on the layer, so only the mean of many is a prediction. A state's shares are as the DFT code divides it among the atoms, and another division would give other shares.", "zero_of_the_shifts": "The blank only adds HfO₂ to HfO₂, which should shift nothing, yet its vacuum step lies 0.26 ± 0.05 V from that of the stack with no layer, for an unknown cause. So the zero of these shifts is unsure by about that much, and those from the blank were mostly more negative than the measured ones.", "threshold_shift_of_all_cells_V": {"mean": -0.968, "standard_error": 0.074, "cells": 127, "mean_from_the_stack_with_no_layer": -0.707}, "r2SCAN": {"vacuum_step_hafnia_less_silica_eV": 0.014, "slab_gap_eV": 3.274, "highest_filled_state_shares": {"Si": 0.0, "O": 0.95, "Hf": 0.05, "Po": 0.0, "Ca": 0.0}, "lowest_empty_state_shares": {"Si": 0.02, "O": 0.48, "Hf": 0.03, "Po": 0.47, "Ca": 0.01}, "threshold_shift_V": -1.488, "largest_force_left_eV_per_angstrom": 0.165, "dopants": {"Ca": {"effective_coordination_number": 4.66, "oxygen_bond_angstrom": 2.334, "share_of_its_oxygens_on_Si": 0.0, "share_of_its_oxygens_on_Hf": 0.89}, "Po": {"effective_coordination_number": 3.62, "oxygen_bond_angstrom": 2.062, "share_of_its_oxygens_on_Si": 0.21, "share_of_its_oxygens_on_Hf": 0.64}}, "Si_O_Si_bridges": 46, "oxygens_on_one_Si": 4, "O_O_bonds": 0}, "structure_from_the_learned_potentials": {"cell_angstrom": [10.5, 10.5, 29.0], "elements": "Si Si O O O O O Si O O Si O O O Si O O O Si O O Si Si O O O O Si O O O O Si O Si O Si O Si O O O O O Si O Si Si Si O O Si Si O O O O O O Si O O O O O Si O Si Si O Si O O O O Hf O Hf Hf Hf O O O O O O Hf Hf Hf O O O Hf Hf Hf O O O O O Hf O O O O Hf Hf O O Hf O Hf O O O Hf Hf O O O Hf Hf O O Hf O Hf Hf O Hf O Hf O O O O O O O O O O O O Po O Ca O Ca O O O O O Ca O O O O Po Ca Po Po O", "tags": "00011101010000001100100100011011000111101101111110000000010110110001011022212212211211211212211211212222111122221212121212111122212211111111222211111111111111111111", "positions_angstrom": [[7.484, 8.54, 6.142], [7.099, 0.85, 6.13], [1.597, 6.34, 5.799], [8.083, 10.176, 11.434], [3.631, 4.633, 9.401], [0.168, 9.449, 11.54], [4.735, 9.194, 8.808], [1.659, 10.007, 11.114], [6.748, 2.186, 5.264], [1.236, 0.897, 10.431], [2.865, 2.581, 6.267], [6.34, 3.605, 7.374], [8.898, 7.745, 6.188], [1.711, 3.65, 5.83], [1.023, 4.974, 6.441], [5.766, 0.5, 7.03], [4.696, 6.572, 10.573], [7.846, 4.317, 12.042], [5.43, 6.338, 5.905], [4.28, 2.982, 5.626], [6.905, 2.174, 11.188], [6.027, 9.98, 8.28], [9.657, 0.68, 7.96], [9.816, 2.751, 11.214], [5.428, 6.012, 7.52], [2.886, 7.628, 7.756], [1.308, 4.886, 8.043], [4.008, 5.168, 10.887], [0.894, 6.722, 10.775], [9.919, 5.189, 6.249], [6.612, 0.324, 9.485], [2.703, 5.201, 11.887], [6.574, 5.019, 8.157], [10.076, 2.051, 8.755], [5.82, 3.424, 5.833], [1.543, 3.336, 10.014], [6.749, 0.58, 11.056], [7.188, 3.891, 17.101], [1.274, 5.967, 12.193], [6.456, 7.503, 5.476], [5.429, 0.116, 11.857], [9.416, 5.218, 10.103], [7.07, 8.876, 7.69], [0.004, 4.914, 12.468], [6.572, 3.75, 11.102], [6.684, 4.569, 9.706], [9.4, 4.309, 11.45], [4.197, 10.033, 12.81], [9.299, 9.422, 10.624], [3.097, 2.569, 7.866], [2.08, 8.963, 5.67], [1.762, 10.338, 6.5], [2.645, 7.499, 6.152], [8.332, 1.097, 7.15], [2.472, 10.2, 7.944], [7.482, 9.965, 5.33], [10.321, 6.966, 8.2], [2.434, 8.973, 10.136], [4.007, 6.961, 5.462], [10.082, 6.684, 9.815], [4.276, 8.437, 12.554], [2.395, 1.121, 5.746], [9.485, 10.075, 9.149], [2.658, 10.407, 12.329], [0.201, 0.15, 6.83], [9.241, 6.435, 7.078], [7.943, 5.784, 7.77], [0.404, 2.221, 10.125], [3.154, 8.936, 8.678], [1.389, 6.795, 13.548], [2.405, 3.844, 8.755], [5.884, 4.93, 5.177], [5.68, 4.219, 21.806], [5.682, 7.72, 21.799], [8.207, 0.726, 22.0], [8.433, 8.004, 19.534], [8.204, 7.724, 21.997], [4.423, 0.719, 23.383], [8.077, 2.611, 18.436], [9.673, 4.222, 23.395], [2.953, 7.716, 21.99], [5.799, 7.52, 17.944], [2.912, 7.726, 18.02], [0.433, 0.732, 21.802], [8.298, 8.485, 17.647], [1.822, 5.648, 20.258], [4.425, 4.217, 23.389], [10.492, 0.724, 19.645], [5.69, 6.726, 14.836], [5.713, 2.471, 23.763], [7.304, 1.324, 15.425], [0.429, 4.22, 21.812], [9.673, 7.722, 23.384], [3.215, 3.978, 19.668], [0.234, 4.468, 19.494], [3.274, 2.465, 23.818], [9.804, 9.355, 19.845], [5.491, 2.743, 14.366], [0.465, 9.474, 23.746], [4.326, 0.126, 14.274], [1.842, 9.47, 22.279], [0.431, 7.718, 21.802], [2.957, 0.722, 21.993], [3.274, 9.467, 23.804], [9.794, 6.354, 19.317], [7.979, 10.26, 16.638], [5.908, 0.685, 19.681], [10.089, 6.496, 16.123], [8.524, 5.977, 23.817], [9.677, 0.723, 23.387], [5.684, 0.73, 21.804], [1.837, 2.47, 22.292], [1.364, 8.63, 15.524], [5.713, 9.47, 23.751], [3.675, 0.226, 17.097], [7.089, 5.972, 22.289], [5.278, 1.065, 15.793], [8.205, 4.223, 22.009], [9.704, 2.661, 19.773], [3.275, 5.972, 23.815], [4.41, 8.774, 17.229], [7.092, 9.474, 22.287], [1.83, 2.347, 20.198], [7.018, 9.46, 20.159], [2.924, 0.633, 19.07], [9.008, 0.864, 18.046], [4.422, 7.717, 23.379], [1.837, 5.967, 22.291], [8.526, 9.473, 23.815], [5.222, 7.17, 19.747], [0.464, 5.974, 23.763], [7.089, 2.473, 22.294], [1.813, 9.858, 20.168], [9.532, 4.152, 17.793], [4.292, 2.101, 19.437], [7.056, 2.342, 20.138], [7.044, 6.437, 20.107], [4.17, 7.766, 15.55], [3.212, 2.274, 15.616], [4.482, 5.431, 19.482], [8.525, 2.472, 23.823], [5.713, 5.971, 23.755], [0.465, 2.469, 23.766], [2.954, 4.218, 22.006], [3.681, 3.559, 14.154], [4.48, 9.718, 19.331], [7.488, 3.46, 14.81], [6.708, 8.11, 13.814], [1.712, 0.365, 15.909], [9.023, 7.829, 10.384], [4.101, 5.186, 15.24], [6.043, 9.711, 16.246], [9.47, 9.856, 15.386], [7.415, 5.765, 15.303], [1.19, 7.769, 19.458], [1.201, 0.772, 18.042], [6.463, 1.201, 17.831], [5.5, 5.981, 13.007], [1.858, 4.191, 18.273], [10.195, 8.012, 14.675], [2.326, 6.555, 16.123], [6.024, 7.597, 11.9], [8.294, 5.747, 17.205], [5.014, 3.98, 11.522]]}, "structure_after_r2SCAN": {"cell_angstrom": [10.5, 10.5, 29.0], "elements": "Si Si O O O O O Si O O Si O O O Si O O O Si O O Si Si O O O O Si O O O O Si O Si O Si O Si O O O O O Si O Si Si Si O O Si Si O O O O O O Si O O O O O Si O Si Si O Si O O O O Hf O Hf Hf Hf O O O O O O Hf Hf Hf O O O Hf Hf Hf O O O O O Hf O O O O Hf Hf O O Hf O Hf O O O Hf Hf O O O Hf Hf O O Hf O Hf Hf O Hf O Hf O O O O O O O O O O O O Po O Ca O Ca O O O O O Ca O O O O Po Ca Po Po O", "tags": "00011101010000001100100100011011000111101101111110000000010110110001011022212212211211211212211211212222111122221212121212111122212211111111222211111111111111111111", "positions_angstrom": [[7.484, 8.54, 6.142], [7.099, 0.85, 6.13], [1.597, 6.34, 5.799], [8.144, 10.226, 11.409], [3.654, 4.645, 9.427], [0.226, 9.478, 11.556], [4.735, 9.194, 8.808], [1.72, 10.04, 11.141], [6.748, 2.186, 5.264], [1.262, 0.921, 10.45], [2.865, 2.581, 6.267], [6.34, 3.605, 7.374], [8.898, 7.745, 6.188], [1.711, 3.65, 5.83], [1.023, 4.974, 6.441], [5.766, 0.5, 7.03], [4.724, 6.583, 10.779], [7.888, 4.383, 12.013], [5.43, 6.338, 5.905], [4.28, 2.982, 5.626], [6.934, 2.214, 11.133], [6.027, 9.98, 8.28], [9.657, 0.68, 7.96], [9.852, 2.789, 11.219], [5.428, 6.012, 7.52], [2.886, 7.628, 7.756], [1.308, 4.886, 8.043], [4.012, 5.18, 10.928], [0.952, 6.714, 10.716], [9.919, 5.189, 6.249], [6.678, 0.335, 9.438], [2.693, 5.166, 11.896], [6.574, 5.019, 8.157], [10.076, 2.051, 8.755], [5.82, 3.424, 5.833], [1.556, 3.346, 10.003], [6.809, 0.616, 11.007], [7.895, 4.295, 17.211], [1.31, 6.022, 12.178], [6.456, 7.503, 5.476], [5.477, 0.115, 11.74], [9.446, 5.229, 10.077], [7.07, 8.876, 7.69], [0.018, 4.989, 12.465], [6.603, 3.791, 11.126], [6.668, 4.585, 9.704], [9.44, 4.351, 11.444], [4.308, 10.116, 12.804], [9.36, 9.442, 10.634], [3.097, 2.569, 7.866], [2.08, 8.963, 5.67], [1.762, 10.338, 6.5], [2.645, 7.499, 6.152], [8.332, 1.097, 7.15], [2.472, 10.2, 7.944], [7.482, 9.965, 5.33], [10.321, 6.966, 8.2], [2.461, 8.996, 10.143], [4.007, 6.961, 5.462], [10.11, 6.697, 9.815], [4.388, 8.507, 12.695], [2.395, 1.121, 5.746], [9.534, 10.064, 9.14], [2.752, 10.437, 12.329], [0.201, 0.15, 6.83], [9.241, 6.435, 7.078], [7.943, 5.784, 7.77], [0.417, 2.235, 10.124], [3.154, 8.936, 8.678], [1.458, 6.953, 13.443], [2.426, 3.86, 8.762], [5.884, 4.93, 5.177], [6.408, 4.753, 21.887], [6.411, 8.254, 21.88], [8.936, 1.26, 22.081], [9.207, 8.528, 19.638], [8.933, 8.258, 22.078], [5.152, 1.253, 23.464], [8.834, 3.051, 18.527], [10.402, 4.756, 23.476], [3.682, 8.25, 22.071], [6.284, 7.775, 17.783], [3.328, 8.383, 17.997], [1.161, 1.266, 21.883], [8.838, 8.979, 17.773], [2.521, 6.16, 20.337], [5.153, 4.751, 23.47], [11.248, 1.252, 19.714], [6.157, 7.039, 15.24], [6.442, 3.005, 23.844], [7.732, 1.731, 15.422], [1.158, 4.754, 21.893], [10.402, 8.257, 23.465], [3.948, 4.566, 19.734], [0.967, 4.97, 19.58], [4.002, 2.999, 23.899], [10.555, 9.9, 19.897], [5.946, 3.17, 14.307], [1.194, 10.008, 23.827], [4.607, 0.379, 14.169], [2.57, 10.004, 22.36], [1.16, 8.252, 21.882], [3.686, 1.257, 22.074], [4.003, 10.001, 23.885], [10.521, 6.879, 19.395], [8.527, 10.754, 16.724], [6.62, 1.189, 19.784], [10.686, 6.973, 16.266], [9.252, 6.512, 23.898], [10.405, 1.258, 23.468], [6.413, 1.264, 21.885], [2.566, 3.004, 22.373], [1.915, 8.968, 15.368], [6.441, 10.005, 23.832], [4.306, 0.688, 17.065], [7.818, 6.506, 22.369], [5.696, 1.36, 15.566], [8.933, 4.757, 22.09], [10.433, 3.15, 19.866], [4.003, 6.506, 23.896], [4.956, 9.211, 17.247], [7.82, 10.008, 22.368], [2.566, 2.982, 20.254], [7.702, 9.921, 20.243], [3.667, 1.129, 19.059], [9.808, 1.369, 18.006], [5.151, 8.251, 23.459], [2.566, 6.501, 22.372], [9.255, 10.007, 23.896], [6.042, 7.803, 19.778], [1.192, 6.508, 23.844], [7.818, 3.008, 22.375], [2.557, 10.437, 20.228], [10.243, 4.666, 17.899], [5.017, 2.584, 19.451], [7.774, 2.822, 20.22], [7.795, 6.986, 20.11], [4.592, 8.167, 15.616], [3.722, 2.616, 15.563], [5.122, 6.139, 19.766], [9.254, 3.006, 23.903], [6.442, 6.505, 23.836], [1.194, 3.003, 23.846], [3.682, 4.753, 22.087], [4.216, 4.14, 14.378], [5.216, 10.13, 19.302], [7.938, 3.894, 14.96], [6.952, 8.282, 13.874], [2.18, 0.72, 15.981], [9.076, 7.848, 10.406], [4.769, 5.458, 15.785], [6.581, 10.124, 16.222], [10.044, 10.285, 15.473], [8.041, 6.229, 15.465], [1.896, 8.304, 19.639], [1.944, 1.341, 18.104], [7.33, 1.554, 17.995], [5.724, 6.062, 13.434], [2.612, 4.825, 18.302], [10.657, 8.398, 14.761], [2.788, 6.939, 16.416], [6.09, 7.575, 12.147], [8.938, 6.201, 17.344], [5.067, 4.06, 11.602]]}, "run_times": ["melt and quench of 2 cells with the learned potential PET-MAD, 64 runs (164 atoms): 1,978 to 8,835 s each on 4 vCPUs (AMD EPYC, Intel Xeon).", "r²SCAN relaxation, 127 runs (164 atoms): 495 to 2,556 s each on 16 vCPUs (AMD EPYC, Intel Xeon).", "HSE06 single point, 4 runs (164 atoms): 1,406 to 2,789 s each on 16 vCPUs (Intel Xeon)."]}